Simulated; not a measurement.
{"formula": "Ba2EuAlO5", "space_group": "P2_1", "property": "orbital make-up of the electronic states", "method": {"name": "r²SCAN, with Löwdin's projections of the states", "program": "our DFT code", "known_error": "In our tests on 61 crystals, our DFT code and VASP agreed within 0.05 eV on a centre and 1 point on a share nine times in ten, but another choice of orbitals often changes a share by 10 to 60% of itself, and typically moves a centre by 0.1 eV, or by 0.3 for an early metal's d and 0.7 for a metal's p."}, "notes": ["Our DFT code projects the states on free atoms' orbitals, made orthogonal by Löwdin's method, and our own script averages over energy, so counts and shares are approximate.", "A shell's centre is the mean energy of the middle 80% of its filled states, over all its element's atoms, and its marks are the means around their 10% and 90% points. Its count includes its share of the bonds, so a formally empty shell has one too.", "What a shell has below the lowest energy that is counted, as in the 2s bands of N, O and F, is left out, so its count can be short.", "Energies are from the valence-band top, and states are counted down to −12 eV, or −17 for Ba 5p. A shell may have gaps between its marks, so its centre is a mean and needn't be a level. Weight in a distant band can pull a mark far out, and the centre too.", "The shares of the highest filled and the lowest empty state are means over any states that are degenerate with them. Those within 0.3 eV can differ, since a flatter band nearby can outweigh that state.", "The rest of the states lies in shells that aren't named, such as most elements' outer s, or in no orbital, as between the atoms. Most metals' empty p shells aren't projected on, so their neighbours' counts and shares take in part of that weight.", "The empty d shell of Ba is projected on for the shares, and not for the counts.", "The d shells of Ba and Eu are wide enough to take in part of the neighbours' states, so their weight in the filled states can be too high.", "These states are calculated without spin–orbit coupling, which would split Ba 5p and Eu 4f.", "The remaining notes are on the crystal's structure and ground state.", "r²SCAN puts Eu's filled 4f levels too high, which narrows the gap of a compound of divalent Eu or closes it, and its volume can be 5% too small. It also binds trivalent Eu too weakly, by about 0.6 eV for each Eu atom beyond its usual error, in our test against measurement.", "Beside the open 4f shell of trivalent Ce, Eu or Yb, the gap in r²SCAN usually opens at the 4f levels, and was 4 to 8 times too narrow in our tests on five oxides.", "r²SCAN can choose the wrong magnetic order, or give one to a crystal that really has none."], "caution": "The crystal's structure or ground state is in some doubt; see the notes after the results.", "structure": {"cell": {"a": 7.279, "b": 6.063, "c": 7.483, "beta": 117.06}, "sites": [["Ba", "2a", 0.1267, 0.0003, 0.3912], ["Ba", "2a", 0.3239, 0.5, 0.1365], ["Eu", "2a", 0.3984, 0.5007, 0.6529], ["Al", "2a", 0.1655, 0.9962, 0.8409], ["O", "2a", 0.0982, 0.5064, 0.3358], ["O", "2a", 0.2269, 0.0083, 0.0968], ["O", "2a", 0.2582, 0.7466, 0.7884], ["O", "2a", 0.2804, 0.2215, 0.7783], ["O", "2a", 0.4949, 0.7638, 0.5055]], "relaxed_in": "r²SCAN", "starting_structure": "a guess, made by putting other elements into another crystal's structure, and relaxing or resizing it with learned potentials"}, "values": {"filled_shells": {"Ba 5p": {"electrons_per_atom": 5.9, "centre_eV": -11.93, "lower_mark_eV": -12.3, "upper_mark_eV": -11.3}, "Eu 5d": {"electrons_per_atom": 1.3, "centre_eV": -3.03, "lower_mark_eV": -4.9, "upper_mark_eV": -2.0}, "Eu 4f": {"electrons_per_atom": 6.2, "centre_eV": -1.06, "lower_mark_eV": -2.3, "upper_mark_eV": -0.4}, "Al 3p": {"electrons_per_atom": 0.7, "centre_eV": -3.53, "lower_mark_eV": -4.2, "upper_mark_eV": -2.4}, "O 2p": {"electrons_per_atom": 5.1, "centre_eV": -2.51, "lower_mark_eV": -4.1, "upper_mark_eV": -1.4}}, "shares_within_0.3_eV_of_the_valence_band_top_percent": {"Eu 4f": 74, "O 2p": 22, "Eu 5d": 1, "the rest": 3}, "shares_within_0.3_eV_of_the_conduction_band_bottom_percent": {"Eu 4f": 86, "O 2p": 11, "Ba 5d": 1, "the rest": 2}, "shares_of_the_highest_filled_state_percent": {"Eu 4f": 63, "O 2p": 33, "Eu 5d": 1, "the rest": 3}, "shares_of_the_lowest_empty_state_percent": {"Eu 4f": 93, "O 2p": 5, "the rest": 1}, "other_spins_edge_below_the_valence_band_top_eV": 1.26, "other_spins_edge_above_the_conduction_band_bottom_eV": 3.05, "top_and_bottom_have_opposite_spins": false}, "ground_state": {"method": "r²SCAN", "program": "our DFT code", "energy_above_hull_meV_per_atom": 0, "magnetic_order": "ferromagnetic", "kind_of_order_is_decided_in_this_method": false}, "notes_on_the_results": {"notes": ["The highest energy at which Ba 5p holds most of the states is −11.64 eV, and the next band begins 6.55 eV above that.", "The remaining notes are on the crystal's structure and ground state.", "Its Eu has a moment of about 6 μB, which marks it as trivalent, or nearly so. The real trivalent ion has no moment in its ground state, since its orbital moment, which is left out here, cancels its spin. r²SCAN also puts its one empty majority-spin 4f level at or just above the Fermi level, which closes any real gap or makes it far too narrow.", "The magnetic order is undecided, since the lowest states are too close to rank with confidence."]}, "run_times": {"this_property": ["Our DFT code, r²SCAN single point with density of states, 2 runs (18 atoms, 5×5×5 k-mesh, 9×9×9 k-mesh for the density of states, spin-polarised): 6.3 to 7.2 min each on 16 vCPUs (Intel Xeon).", "Of these, the runs added for the analysis of the shells (methods run: r²SCAN) used 1.9 vCPU-hours.", "Of these, the runs added for the analysis of the band edges (methods run: r²SCAN) used 1.7 vCPU-hours.", "A calculation may also rest on runs that weren't added for it."]}}